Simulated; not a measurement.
{"material": "ErH₂ on 6H-SiC(0001)", "family": "contacts to silicon carbide", "design": {"semiconductor": "6H-SiC", "face": "(0001)", "contact": "ErH2"}, "name": "ErH₂ on 6H-SiC(0001)", "semiconductor": "6H-SiC", "semiconductor_face": "(0001)", "contact": "ErH2", "contact_structure": "relaxed from COD 9009012", "contact_space_group": "Fm-3m", "spin": "none, so any magnetic order is left out", "terminating_element": null, "segregated_element": null, "method": "Periodic cells of alternating semiconductor and contact, each with two interfaces and its own orientation of the contact, which takes the strain. The learned potential PET-MAD chose each cell's endings and arrangement. Our DFT code then relaxed all but the semiconductor's middle in r²SCAN (PAW, 480 eV). A barrier joins r²SCAN's Fermi level to the bulk's HSE06 band edges through the electrostatic potential in that middle, with spin–orbit coupling in the valence edge. It is the named face's, and the interface energy is the mean of that face's and the opposite one's. The interface energy is against the bulk semiconductor and the strained contact, whose strain energy is the learned potential's, at the chemical potentials given, which are in the middle of any range that is left free, and against the pure element for any added atoms. That with no reservoir has each cell at the potentials that favour it least, of those that the two crystals allow. A relaxation has settled once its forces are under 0.12 eV/Å and the next step promises under 0.03 eV, or once they are under 0.35 eV/Å and two steps have gained under 0.03 eV.", "check_against_measurements": {"summary": "This method failed its comparison with measurements on such contacts. Against 8 published barriers of cleanly laid or reacted contacts on bare 6H-SiC, it was 0.39 eV off (root mean square), and 0.18 eV too high on average. Seven more, on oxygen-covered 3C-SiC, were 0.71 eV too low. Over all 15, the difference between two contacts was 0.51 eV off, which is worse than the 0.41 eV of predicting none, and had the right sign in only 12 of 23 pairs that differ by 0.2 eV or more. Most compounds, and interface energies, are unchecked. The calculated gaps are 0.11 to 0.14 eV under the measured ones in Hara's thesis (Kyoto University). So these values are this method's, and aren't known to be a real contact's.", "properties": {}}, "known_limit": "Where our DFT code holds a lanthanide's 4f shell in the core, it uses pslibrary's PAW files with an added f projector. That projector was set by agreement with VASP, so a repeat in VASP isn't wholly independent.", "notes": ["with one cell, the barrier is that of the arrangement found, and another search could give a different one", "on this polar face the barrier is rough, as the potential's slope in the semiconductor's middle is followed in a straight line to the face", "the 4f electrons of Er are held in the core, as for a trivalent atom", "every interface is clean and at 0 K; the search lets the outer 3 to 4 Å of each crystal mix, which for a reactive metal can take up most or all of the contact, as that may be only 11 Å thick", "the search is short and can miss the lowest arrangement, and the barriers have no image lowering or band bending", "the k-mesh is shifted to leave out the zone's centre, so states at a band's very edge aren't sampled; a negative barrier means that the Fermi level lies in the band, and its size is rough", "VASP supplied the band edges' small steps from the k-mesh to the true extrema, and the spin–orbit shift", "the learned potential was given Y in place of Er", "the search could add or remove outer atoms, so the element that meets the contact needn't be the one that usually ends this face"], "electron_barrier_eV": 1.17, "hole_barrier_eV": 1.74, "hse06_band_gap_eV": 2.91, "interface_energy_J_per_m2": 1.62, "interface_energy_with_no_reservoir_J_per_m2": 2.21, "values_are": "means over the cells", "cells_without_a_result": 0, "barrier_standard_error_eV": 0.27, "barrier_standard_error_is": "from the 0.27 eV by which such a contact's cells usually scatter", "chemical_potentials_against_the_elements_eV": {"Si": -0.36, "C": -0.36, "Er": -1.21, "H": -0.61}, "cells": [{"contact_face": "(100)", "contact_strains_percent": [4.5, 0.5], "area_angstrom2": 41.0, "formula": "C45H25Er15Si45", "electron_barrier_eV": 1.17, "hole_barrier_eV": 1.74, "interface_energy_J_per_m2": 1.62, "rough_electron_barrier_at_the_opposite_face_eV": 1.34, "k_mesh": [6, 4, 1], "largest_force_eV_per_angstrom": 0.077, "relaxation_settled": true, "thickest_mixed_layer_angstrom": 0.0, "contact_atoms": 40, "contact_atoms_over_3.6_angstrom_from_the_semiconductors": 27, "structure_from_the_learned_potential": {"lattice_angstrom": [[0.0, 5.329, 0.0], [-7.692, -2.664, 0.0], [-0.032, -2.208, 35.604]], "species": ["Er", "Er", "Er", "H", "H", "H", "H", "H", "H", "Er", "Er", "Er", "C", "C", "C", "C", "C", "Si", "Si", "Si", "Si", "Si", "C", "C", "C", "C", "C", "Si", "Si", "Si", "Si", "Si", "C", "C", "C", "C", "C", "Si", "Si", "Si", "Si", "Si", "C", "C", "C", "C", "C", "Si", "Si", "Si", "Si", "Si", "C", "C", "C", "C", "C", "Si", "Si", "Si", "Si", "Si", "C", "C", "C", "C", "C", "Si", "Si", "Si", "Si", "Si", "C", "C", "C", "C", "C", "Si", "Si", "Si", "Si", "Si", "C", "C", "C", "C", "C", "Si", "Si", "Si", "Si", "Si", "C", "C", "C", "C", "C", "Si", "Si", "Si", "Si", "Si", "H", "Er", "Er", "Er", "H", "H", "H", "H", "H", "H", "Er", "Er", "Er", "H", "H", "H", "H", "H", "H", "Er", "Er", "Er", "H", "H", "H", "H", "H", "H"], "cartesian_positions_angstrom": [[-4.1, -0.23, -14.93], [-6.678, 2.435, -14.929], [-1.543, 2.406, -14.899], [-5.397, -1.529, -13.646], [-5.38, 1.134, -13.647], [-0.226, 3.727, -13.635], [-2.861, 3.728, -13.635], [-0.236, 1.102, -13.526], [-2.85, 1.104, -13.523], [-1.54, -0.368, -12.341], [-4.228, 2.536, -12.257], [-6.544, -0.128, -12.256], [-6.132, -1.749, -10.467], [-4.64, 0.916, -10.466], [-0.042, 3.552, -10.413], [-3.038, 3.552, -10.413], [-1.54, 0.835, -10.321], [-4.587, -0.851, -9.819], [-6.184, 1.814, -9.819], [-3.048, 1.748, -9.762], [-0.033, 1.748, -9.761], [-1.54, 4.388, -9.66], [-4.614, -0.88, -7.9], [-6.158, 1.784, -7.9], [-3.087, 1.775, -7.866], [-7.684, -0.89, -7.866], [-1.54, 4.427, -7.804], [-4.624, 2.673, -7.26], [-6.148, 0.009, -7.259], [-3.089, -0.0, -7.229], [-7.682, 2.663, -7.228], [-1.54, 2.646, -7.218], [-6.153, 0.004, -5.356], [-3.083, -0.0, -5.339], [-4.618, 2.668, -5.356], [0.003, -0.0, -5.339], [-1.54, 2.657, -5.333], [0.004, 1.776, -4.72], [-4.62, -0.888, -4.723], [-6.151, 1.776, -4.723], [-1.539, 4.44, -4.721], [-3.082, 1.776, -4.72], [0.0, 1.776, -2.831], [-4.615, -0.888, -2.831], [-6.153, 1.776, -2.831], [-1.538, 4.441, -2.831], [-3.077, 1.776, -2.831], [-1.538, 0.888, -2.204], [-6.153, -1.776, -2.204], [0.0, 3.553, -2.204], [-3.077, 3.553, -2.204], [-4.615, 0.888, -2.204], [-1.538, 0.888, -0.317], [-6.153, -1.776, -0.317], [0.0, 3.553, -0.317], [-3.077, 3.553, -0.317], [-4.615, 0.888, -0.317], [-6.153, 0.0, 0.314], [-3.077, 0.0, 0.314], [-4.615, 2.664, 0.314], [0.0, 0.0, 0.314], [-1.538, 2.664, 0.314], [-6.153, 0.0, 2.206], [-3.077, 0.0, 2.206], [-4.615, 2.664, 2.206], [0.0, 0.0, 2.206], [-1.538, 2.664, 2.206], [-1.538, 0.888, 2.831], [-6.153, -1.776, 2.831], [0.0, 3.553, 2.831], [-3.077, 3.553, 2.831], [-4.615, 0.888, 2.831], [-1.537, 0.883, 4.725], [-6.155, -1.773, 4.721], [-0.004, 3.549, 4.726], [-3.071, 3.552, 4.726], [-4.613, 0.893, 4.723], [-0.005, 1.772, 5.35], [-4.612, -0.885, 5.334], [-6.159, 1.779, 5.338], [-1.535, 4.439, 5.359], [-3.07, 1.774, 5.347], [-6.163, 1.781, 7.225], [-4.613, -0.882, 7.22], [-0.009, 1.772, 7.249], [-3.064, 1.775, 7.251], [-1.532, 4.445, 7.272], [-4.624, 2.669, 7.813], [-6.159, 0.001, 7.833], [-3.082, -0.01, 7.869], [-1.524, 2.676, 7.886], [-7.682, 2.668, 7.903], [-4.623, 2.664, 9.691], [-6.171, -0.013, 9.699], [-3.098, -0.004, 9.804], [-7.667, 2.671, 9.835], [-1.537, 2.694, 9.84], [-3.103, 1.795, 10.219], [-6.088, 1.71, 10.395], [-4.699, -0.934, 10.398], [-7.66, -0.86, 10.46], [-1.536, 4.498, 10.499], [-3.187, 1.856, 11.803], [-6.775, 2.918, 12.904], [-1.541, 2.82, 12.939], [-4.127, 0.234, 12.98], [-5.429, 1.586, 14.163], [-5.436, -1.114, 14.171], [-2.865, 4.196, 14.18], [-0.3, 4.21, 14.187], [-2.846, 1.572, 14.194], [-0.305, 1.562, 14.219], [-4.147, 2.888, 15.504], [-1.583, 0.215, 15.512], [-6.703, 0.226, 15.501], [-0.298, 4.217, 16.795], [-5.428, -1.11, 16.795], [-2.859, 1.556, 16.796], [-2.859, 4.212, 16.798], [-0.298, 1.554, 16.796], [-5.428, 1.56, 16.796], [-4.14, 0.222, 18.09], [-1.576, 2.88, 18.098], [-6.706, 2.886, 18.093], [-0.298, 1.543, 19.401], [-5.42, 1.56, 19.392], [-2.857, 4.223, 19.403], [-2.856, 1.541, 19.4], [-0.297, 4.221, 19.404], [-5.424, -1.104, 19.392]]}, "structure_relaxed_in_r2scan": {"lattice_angstrom": [[0.0, 5.329, 0.0], [-7.692, -2.664, 0.0], [-0.086, -2.18, 35.281]], "species": ["Er", "Er", "Er", "H", "H", "H", "H", "H", "H", "Er", "Er", "Er", "C", "C", "C", "C", "C", "Si", "Si", "Si", "Si", "Si", "C", "C", "C", "C", "C", "Si", "Si", "Si", "Si", "Si", "C", "C", "C", "C", "C", "Si", "Si", "Si", "Si", "Si", "C", "C", "C", "C", "C", "Si", "Si", "Si", "Si", "Si", "C", "C", "C", "C", "C", "Si", "Si", "Si", "Si", "Si", "C", "C", "C", "C", "C", "Si", "Si", "Si", "Si", "Si", "C", "C", "C", "C", "C", "Si", "Si", "Si", "Si", "Si", "C", "C", "C", "C", "C", "Si", "Si", "Si", "Si", "Si", "C", "C", "C", "C", "C", "Si", "Si", "Si", "Si", "Si", "H", "Er", "Er", "Er", "H", "H", "H", "H", "H", "H", "Er", "Er", "Er", "H", "H", "H", "H", "H", "H", "Er", "Er", "Er", "H", "H", "H", "H", "H", "H"], "cartesian_positions_angstrom": [[-4.089, -0.218, -14.848], [-6.681, 2.446, -14.862], [-1.544, 2.403, -14.815], [-5.384, -1.509, -13.566], [-5.389, 1.153, -13.572], [-0.194, 3.714, -13.541], [-2.887, 3.714, -13.541], [-0.217, 1.097, -13.431], [-2.861, 1.1, -13.422], [-1.539, -0.412, -12.312], [-4.262, 2.55, -12.187], [-6.508, -0.115, -12.178], [-6.126, -1.761, -10.479], [-4.649, 0.904, -10.479], [-0.045, 3.561, -10.431], [-3.036, 3.56, -10.432], [-1.541, 0.84, -10.335], [-4.585, -0.857, -9.811], [-6.187, 1.807, -9.81], [-3.04, 1.749, -9.772], [-0.042, 1.749, -9.771], [-1.541, 4.401, -9.665], [-4.614, -0.88, -7.897], [-6.158, 1.784, -7.896], [-3.087, 1.776, -7.875], [-7.684, -0.889, -7.875], [-1.54, 4.43, -7.814], [-4.62, 2.672, -7.258], [-6.15, 0.007, -7.258], [-3.088, 0.001, -7.233], [-7.683, 2.666, -7.233], [-1.54, 2.65, -7.226], [-6.152, 0.004, -5.355], [-3.081, 0.0, -5.342], [-4.617, 2.668, -5.355], [0.003, 0.0, -5.341], [-1.539, 2.656, -5.337], [0.004, 1.776, -4.719], [-4.619, -0.888, -4.721], [-6.151, 1.777, -4.721], [-1.539, 4.44, -4.721], [-3.082, 1.776, -4.719], [0.0, 1.776, -2.831], [-4.615, -0.888, -2.831], [-6.153, 1.776, -2.831], [-1.538, 4.441, -2.831], [-3.077, 1.776, -2.831], [-1.538, 0.888, -2.204], [-6.153, -1.776, -2.204], [0.0, 3.553, -2.204], [-3.077, 3.553, -2.204], [-4.615, 0.888, -2.204], [-1.538, 0.888, -0.317], [-6.153, -1.776, -0.317], [0.0, 3.553, -0.317], [-3.077, 3.553, -0.317], [-4.615, 0.888, -0.317], [-6.153, 0.0, 0.314], [-3.077, 0.0, 0.314], [-4.615, 2.664, 0.314], [0.0, 0.0, 0.314], [-1.538, 2.664, 0.314], [-6.153, 0.0, 2.206], [-3.077, 0.0, 2.206], [-4.615, 2.664, 2.206], [0.0, 0.0, 2.206], [-1.538, 2.664, 2.206], [-1.538, 0.888, 2.831], [-6.153, -1.776, 2.831], [0.0, 3.553, 2.831], [-3.077, 3.553, 2.831], [-4.615, 0.888, 2.831], [-1.528, 0.88, 4.723], [-6.145, -1.78, 4.722], [0.008, 3.546, 4.724], [-3.064, 3.548, 4.725], [-4.606, 0.887, 4.722], [0.008, 1.768, 5.355], [-4.603, -0.89, 5.345], [-6.147, 1.773, 5.35], [-1.524, 4.434, 5.359], [-3.062, 1.77, 5.35], [-6.14, 1.768, 7.236], [-4.596, -0.896, 7.229], [0.014, 1.762, 7.252], [-3.051, 1.764, 7.247], [-1.511, 4.431, 7.265], [-4.603, 2.657, 7.847], [-6.135, -0.012, 7.868], [-3.06, -0.022, 7.874], [-1.509, 2.659, 7.886], [-7.658, 2.656, 7.911], [-4.588, 2.64, 9.721], [-6.136, -0.039, 9.736], [-3.06, -0.026, 9.79], [-7.635, 2.645, 9.834], [-1.512, 2.662, 9.826], [-3.072, 1.762, 10.233], [-6.057, 1.685, 10.464], [-4.64, -0.951, 10.463], [-7.647, -0.886, 10.482], [-1.499, 4.473, 10.49], [-3.149, 1.812, 11.814], [-6.842, 2.95, 12.902], [-1.574, 2.875, 12.938], [-4.268, 0.314, 13.022], [-5.525, 1.636, 14.194], [-5.524, -1.073, 14.172], [-2.928, 4.238, 14.127], [-0.363, 4.246, 14.174], [-2.895, 1.611, 14.176], [-0.374, 1.607, 14.222], [-4.205, 2.931, 15.478], [-1.644, 0.254, 15.495], [-6.768, 0.268, 15.516], [-0.361, 4.258, 16.716], [-5.483, -1.083, 16.714], [-2.908, 1.603, 16.711], [-2.91, 4.239, 16.731], [-0.359, 1.583, 16.732], [-5.478, 1.606, 16.73], [-4.191, 0.258, 17.961], [-1.635, 2.913, 18.001], [-6.758, 2.925, 17.975], [-0.346, 1.561, 19.239], [-5.464, 1.6, 19.225], [-2.912, 4.263, 19.227], [-2.912, 1.563, 19.245], [-0.344, 4.265, 19.246], [-5.472, -1.071, 19.24]]}}], "notes_on_the_results": {"notes": ["the search could add or remove atoms at the chemical potentials given, as if from a reservoir, and the interface energy includes what that gained; had the two crystals been their only source, with pure elements left over, the same cells would give 2.21 J/m², or less if those elements reacted in turn"]}, "run_times": ["structure search with the learned potential PET-MAD, 2 runs (110 to 130 atoms): 637 to 799 s each on 16 vCPUs (AMD EPYC).", "r²SCAN relaxation in our DFT code (130 atoms): 97 s on 16 vCPUs (AMD EPYC).", "r²SCAN single point in our DFT code (130 atoms): 154 s on 16 vCPUs (AMD EPYC)."]}